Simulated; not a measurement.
{"formula": "NiInTeO6", "space_group": "P4_2nm", "property": "refractive index and optical absorption", "method": {"name": "r²SCAN+U by independent particles, moved to HSE06's gap, without excitons, local fields, phonons or spin–orbit coupling", "program": "dft", "known_error": "We have no test on magnets, and in our tests on 54 other crystals with direct gaps over 1.2 eV, it missed the refractive index measured below the gap by 3% on average."}, "notes": ["HSE06 can hold up moments and open a false gap in a compound that is really a metal, as many with one d electron or a mixed valence are.", "The onsets share the error of HSE06's gap. In our tests on 44 magnetic insulators of 3d metals, HSE06 missed the measured gap, mostly an edge of absorption, by 0.7 eV on average, and was usually too wide.", "The remaining notes are on the crystal's structure and ground state.", "In our tests on oxides, the gap in r²SCAN with a U missed measured ones by 0.5 eV on average, and was about as often too wide as too narrow.", "r²SCAN+U can choose the wrong magnetic order, or give one to a crystal that really has none."], "caution": "Some of these results are doubtful; see the notes after them.", "structure": {"cell": {"a": 4.724, "c": 9.162}, "sites": [["Ni", "2a", 0, 0, 0], ["In", "2a", 0, 0, 0.3336], ["Te", "2a", 0, 0, 0.6661], ["O", "4c", 0.1776, 0.1776, 0.8349], ["O", "4c", 0.196, 0.196, 0.5166], ["O", "4c", 0.2053, 0.2053, 0.1597]], "relaxed_in": "r²SCAN+U (U = 2.4 eV on Ni)", "starting_structure": "a calculated one from the Alexandria database"}, "values": {"refractive_index_at_long_wavelengths": 2.52, "electronic_permittivity": 6.34, "refractive_index_at_589_nm": 2.86, "refractive_index_at_589_nm_by_polarisation": {"across c": 2.55, "along c": 3.43}, "birefringence_at_long_wavelengths": 0.497, "birefringence_at_589_nm": 0.87, "abbe_number": null, "onset_of_direct_absorption_at_1_per_μm_eV": 1.76, "onset_above_band_gap_eV": 0.08, "onset_of_direct_absorption_at_10_per_μm_eV": 1.82, "direct_absorption_at_589_nm_per_μm": 26, "efficiency_of_an_ideal_solar_cell_0.5_μm_thick_by_direct_absorption_percent": 26.4}, "ground_state": {"method": "r²SCAN+U", "program": "dft", "energy_above_hull_meV_per_atom": 99, "magnetic_order": "antiferromagnetic"}, "notes_on_the_results": {"notes": ["Every transition is moved up by 1.33 eV, which makes the least direct gap 1.76 eV, as in HSE06. The band gap in HSE06 is 1.68 eV, and without phonons nothing is absorbed between the two.", "The transition across r²SCAN+U's least direct gap is weak: its Kane energy 2|p|²/m is 0.05 eV, as a mean over polarisations. That is summed over the 2 transitions within about 0.03 eV of the lowest. No transition at that point up to 3.0 eV higher has a mean Kane energy of 1 eV. But absorption is strong just above that gap, so the transition across the least direct gap doesn't describe the edge.", "The polarisations' onsets lie close together: their spread, from where one reaches 1 per μm to where all do, is 0.01 eV.", "Up to 9 eV, the mean ε₂, smoothed, has peaks of 6.4 at 2.0 eV, 6.3 at 2.7 eV, 2.2 at 4.1 eV and 3.6 at 4.9 eV.", "Light of 589 nm lies above the direct gap, so the index there is the real part of a complex one, which we haven't tested and which can change fast with the wavelength. The mean index doesn't rise from 656 nm to 486, where it is 3.41 and 2.53, so it has no Abbe number.", "Sunlight (AM1.5G) offers 23.1 mA/cm² above the band gap of 1.68 eV, of which a film 500 nm thick on a mirror, with no reflection at its front, absorbs 20.8 by direct transitions. With only the radiative loss of a perfect absorber with that gap, a film's efficiency would be 26.4%. That is as uncertain as the absorption near the edge.", "The shift exceeds the gap that it corrects, so the strength of the absorption near the edge is uncertain. Where that absorption is strong, the index is uncertain too, even at long wavelengths. In a magnet one shift for all transitions is crude, and those within an ion's own shell, which colour many such crystals, are missing. Its magnetic order, with its orbitals, has less symmetry than the given structure, and so adds to any difference between polarisations. Domains, or warmth, would average that part out. If p, d or f levels of Te form a band edge, spin–orbit coupling mixes them, which can brighten a weak or forbidden transition, though not one that parity forbids.", "The order of its spins splits polarisations that the given structure makes alike, so the spread of the onsets is unsure, and the birefringence may owe something to that order.", "The remaining notes are on the crystal's structure and ground state.", "The ground state's band edges weren't searched for again with spin–orbit coupling, so its gap with that may be too wide."]}, "run_times": {"this_property": ["HSE06 single point with band energies (36 atoms, 20 k-points, bands at 10 k-points, spin-polarised): 6.2 min on 16 vCPUs (AMD EPYC).", "r²SCAN+U single point with independent-particle optics, 2 runs (36 atoms, 216 k-points, spin-polarised): 3.4 min (1 k-point for the optics, 61 empty bands) and 2.8 h (115 empty bands) on 16 vCPUs (AMD EPYC).", "Together these used 48 vCPU-hours."]}}